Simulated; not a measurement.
{"formula": "K3Pb2PaS6", "space_group": "C2/m", "property": "orbital make-up of the electronic states", "method": {"name": "r²SCAN+rVV10, with Löwdin's projections of the states", "program": "our DFT code", "known_error": "In our tests on 61 crystals, our DFT code and VASP agreed within 0.05 eV on a centre and 1 point on a share nine times in ten, but another choice of orbitals often changes a share by 10 to 60% of itself, and typically moves a centre by 0.1 eV, or by 0.3 for an early metal's d and 0.7 for a metal's p."}, "notes": ["Our DFT code projects the states on free atoms' orbitals, made orthogonal by Löwdin's method, and our own script averages over energy, so counts and shares are approximate.", "A shell's centre is the mean energy of the middle 80% of its filled states, over all its element's atoms, and its marks are the means around their 10% and 90% points. Its count includes its share of the bonds, so a formally empty shell has one too.", "Energies are from the valence-band top, and states are counted down to −12 eV, or −17 for K 3p, Pb 6s, Pb 6p, Pa 6d and S 3p. A shell may have gaps between its marks, so its centre is a mean and needn't be a level. Weight in a distant band can pull a mark far out, and the centre too.", "In reality the 5f states of Pa are much changed by spin–orbit coupling and by correlation, which are left out, so their figures are only a rough guide.", "The shares of the highest filled and the lowest empty state are means over any states that are degenerate with them. Those within 0.3 eV can differ, since a flatter band nearby can outweigh that state.", "The rest of the states lies in shells that aren't named, such as most elements' outer s, or in no orbital, as between the atoms. Most metals' empty p shells aren't projected on, so their neighbours' counts and shares take in part of that weight.", "The d shell of Pa is wide enough to take in part of the neighbours' states, so its weight in the filled states can be too high.", "These states are calculated without spin–orbit coupling, which would split Pb 6p.", "The remaining notes are on the crystal's structure and ground state.", "Few compounds of Pa have been made, so a missing competing phase is likelier than usual.", "Without spin–orbit coupling, the gap in r²SCAN+rVV10 of a compound of Pb, Bi or Po can be far wider than the real one, as it is in PbTe and Bi₂Te₃.", "With spin–orbit coupling a gap in r²SCAN+rVV10 is usually too narrow, so it needn't be nearer the real one than the gap without."], "structure": {"cell": {"a": 7.301, "b": 12.615, "c": 7.555, "beta": 108.76}, "sites": [["K", "2a", 0, 0, 0], ["K", "4g", 0, 0.3242, 0], ["Pb", "4h", 0, 0.1653, 0.5], ["Pa", "2d", 0, 0.5, 0.5], ["S", "4i", 0.2698, 0, 0.712], ["S", "8j", 0.2214, 0.3485, 0.7102]], "relaxed_in": "r²SCAN+rVV10", "starting_structure": "a calculated one from the Alexandria database"}, "values": {"filled_shells": {"K 3p": {"electrons_per_atom": 6.0, "centre_eV": -13.13, "lower_mark_eV": -13.3, "upper_mark_eV": -12.8}, "Pb 6s": {"electrons_per_atom": 1.9, "centre_eV": -6.3, "lower_mark_eV": -8.8, "upper_mark_eV": -0.5}, "Pb 6p": {"electrons_per_atom": 1.5, "centre_eV": null, "lower_mark_eV": null, "upper_mark_eV": -1.6}, "Pa 6d": {"electrons_per_atom": 2.7, "centre_eV": null, "lower_mark_eV": null, "upper_mark_eV": -0.9}, "Pa 5f": {"electrons_per_atom": 1.6, "centre_eV": -1.19, "lower_mark_eV": -3.4, "upper_mark_eV": -0.3}, "S 3p": {"electrons_per_atom": 4.7, "centre_eV": -1.73, "lower_mark_eV": -3.2, "upper_mark_eV": -0.7}}, "shares_within_0.3_eV_of_the_valence_band_top_percent": {"S 3p": 65, "Pb 6s": 18, "Pa 5f": 12, "Pa 6d": 3, "Pb 6p": 1, "the rest": 2}, "shares_within_0.3_eV_of_the_conduction_band_bottom_percent": {"Pa 5f": 92, "Pb 6p": 4, "S 3p": 2, "the rest": 2}, "shares_of_the_highest_filled_state_percent": {"S 3p": 67, "Pb 6s": 18, "Pa 5f": 14, "the rest": 1}, "shares_of_the_lowest_empty_state_percent": {"Pa 5f": 94, "Pb 6p": 3, "the rest": 2}}, "ground_state": {"method": "r²SCAN+rVV10", "program": "our DFT code", "energy_above_hull_meV_per_atom": 0, "magnetic_order": "none"}, "notes_on_the_results": {"notes": ["Part of Pb 6p lies far down, among the s bands, which pull its lower mark down to −11.5 eV, and can pull its centre too, which comes out at −3.59 eV, so neither is given as a value.", "Part of Pa 6d lies far down, among the s bands, which pull its lower mark down to −11.7 eV, and can pull its centre too, which comes out at −4.20 eV, so neither is given as a value.", "The highest energy at which K 3p holds most of the states is −13.00 eV, and the next band begins 0.50 eV above that."]}, "run_times": {"this_property": ["Our DFT code, r²SCAN+rVV10 single point with density of states (12 atoms, 4×4×4 k-mesh, 648-point k-mesh for the density of states): 56 s on 16 vCPUs (Intel Xeon)."]}}